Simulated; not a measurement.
{"material": "amorphous SiO₂/largely crystalline HfO₂ with an oxide layer of 75% Lu and 25% P", "family": "dipole layers between amorphous silica and largely crystalline hafnia", "design": {"dopant": "Lu", "codopant": "P", "share": 25}, "added_cations_1e14_per_cm2": {"Lu": 5.44, "P": 1.81}, "method": "Learned potentials made this structure. NEP89 quenched the two films, and PET-MAD relaxed them, and then, with every mass set to 25 u, melted the middle of the stack at 5000 K, held it at 3200 K for 4.5 ps, cooled it to 1400 K in 9 ps and then to 100 K, and relaxed it. r²SCAN at 500 eV (PAW, Γ point, dipole correction) then relaxed it for up to 12 steps, towards 0.12 eV/Å. Atoms tagged 0 stayed where the potentials put them, and those tagged 2 moved as one body. The undoped stacks' and crystalline oxides' values were calculated beforehand in the DFT code, with the same PAW files. A threshold shift is the vacuum step of a blank, which is the same stack with a layer of HfO₂, less this stack's. In trials with P alone, no chain of bonds joined the silica to the hafnia in 3 of 16 cells. The shift of such a cell is that of two separate faces with the oxide between them, and not of a bonded gate stack.", "check_against_measurements": "This method missed its check: for six elements, differences between mean shifts were 0.32 V off, where 0.25 was allowed and predicting no change gives 0.44. That supports a large change's direction, and not its size. The other quantities are unchecked. No measured shift was compared for Lu. No measured shift was compared for P.", "limits": "There is no silicon channel, gate metal or fixed charge, and the layer was put at the interface by hand. The potentials have no explicit long-range electrostatics. PET-MAD's energies favour large dipoles more than r²SCAN's do, so it probably exaggerates differences between layers. The slab's free faces can set its gap. The melt's height is fixed by an assumed volume for each oxide, which the added thickness mostly repeats.", "note": "This is one small glass. Its step scatters from glass to glass by 0.6 to 1.2 V, depending on the layer, so only the mean of many is a prediction. A state's shares are as the DFT code divides it among the atoms, and another division would give other shares.", "zero_of_the_shifts": "The blank only adds HfO₂ to HfO₂, which should shift nothing, yet its vacuum step lies 0.26 ± 0.05 V from that of the stack with no layer, for an unknown cause. So the zero of these shifts is unsure by about that much, and those from the blank were mostly more negative than the measured ones.", "threshold_shift_of_all_cells_V": {"mean": -0.301, "standard_error": 0.088, "cells": 125, "mean_from_the_stack_with_no_layer": -0.046}, "r2SCAN": {"vacuum_step_hafnia_less_silica_eV": -0.943, "slab_gap_eV": 4.033, "highest_filled_state_shares": {"O": 0.96, "Si": 0.0, "Hf": 0.04, "Lu": 0.0, "P": 0.0}, "lowest_empty_state_shares": {"O": 0.44, "Si": 0.0, "Hf": 0.56, "Lu": 0.0, "P": 0.0}, "threshold_shift_V": -0.665, "largest_force_left_eV_per_angstrom": 0.097, "dopants": {"Lu": {"effective_coordination_number": 5.09, "oxygen_bond_angstrom": 2.18, "share_of_its_oxygens_on_Si": 0.45, "share_of_its_oxygens_on_Hf": 0.41}, "P": {"effective_coordination_number": 3.98, "oxygen_bond_angstrom": 1.536, "share_of_its_oxygens_on_Si": 0.0, "share_of_its_oxygens_on_Hf": 0.62}}, "Si_O_Si_bridges": 41, "oxygens_on_one_Si": 13, "O_O_bonds": 0}, "structure_from_the_learned_potentials": {"cell_angstrom": [10.5, 10.5, 29.0], "elements": "O O O Si O Si O Si O O O Si Si O Si O Si O O Si O O O Si Si O O O Si Si O Si O Si O Si O Si O Si O O Si O Si O O O O Si O O O O O O O O O O Si O Si O Si O O O O O Si O Hf Hf O Hf O O O O O O Hf O Hf Hf O Hf O Hf O O O O O Hf Hf Hf O O Hf O Hf O O O O Hf Hf O O O Hf O O O Hf O O Hf O O O Hf O O O O O O Hf O Hf O O O Hf O O Hf O O Hf O O O O Lu O Lu O O O P Lu Lu O Lu O O O Lu O P O O", "tags": "1110100110100011111010010000001110010101011001001011010100111100100011102221121221221211112211121112121211212121221211222122212121112122121212211111111111111111111111", "positions_angstrom": [[2.501, 5.916, 9.832], [6.275, 10.268, 11.76], [4.665, 0.294, 9.716], [3.048, 6.274, 8.343], [5.741, 6.156, 10.034], [3.704, 4.766, 5.878], [3.866, 1.414, 7.389], [5.279, 9.637, 10.678], [9.253, 8.403, 12.121], [5.513, 8.206, 5.264], [6.945, 7.193, 12.152], [8.765, 9.824, 6.196], [5.03, 0.634, 8.205], [2.208, 0.648, 5.44], [2.461, 9.506, 11.501], [4.002, 8.992, 11.465], [5.654, 7.316, 8.912], [4.993, 9.795, 15.54], [8.932, 1.765, 9.545], [8.962, 6.721, 6.387], [4.501, 6.152, 12.508], [8.94, 5.704, 7.667], [10.147, 10.12, 5.352], [1.456, 6.386, 10.938], [7.987, 1.631, 8.183], [7.657, 6.452, 5.417], [0.04, 3.918, 8.824], [5.44, 9.821, 7.314], [5.764, 9.775, 5.707], [8.961, 4.293, 8.464], [1.943, 10.271, 12.768], [4.111, 8.532, 16.126], [0.812, 1.351, 8.811], [3.611, 1.467, 5.788], [2.461, 5.691, 5.275], [8.209, 7.531, 13.111], [8.666, 0.412, 7.386], [6.466, 1.234, 12.42], [1.766, 6.825, 7.522], [0.937, 10.27, 8.991], [6.324, 6.992, 7.461], [8.15, 4.34, 9.9], [5.859, 6.063, 11.684], [6.371, 1.542, 8.256], [6.106, 6.777, 5.855], [7.38, 1.027, 13.75], [8.414, 3.063, 7.534], [5.112, 5.533, 5.452], [2.175, 10.044, 10.0], [1.471, 6.856, 5.913], [6.128, 8.647, 9.714], [10.251, 9.372, 9.768], [4.819, 0.511, 5.112], [8.351, 1.211, 16.096], [8.879, 8.308, 6.792], [6.495, 4.604, 11.953], [3.632, 4.993, 7.499], [3.628, 3.132, 5.466], [1.464, 8.082, 11.418], [0.533, 2.639, 11.093], [10.26, 8.226, 10.899], [7.091, 2.222, 11.315], [1.202, 9.896, 5.858], [1.726, 8.403, 5.379], [7.72, 3.727, 11.365], [1.096, 9.805, 7.463], [4.09, 7.516, 8.542], [7.354, 10.024, 5.379], [8.839, 3.704, 12.53], [1.477, 3.77, 16.941], [10.468, 2.448, 9.636], [10.402, 6.494, 5.646], [4.2, 9.379, 23.454], [9.457, 9.374, 23.466], [5.347, 0.626, 23.888], [2.588, 9.2, 19.393], [1.729, 4.161, 20.194], [0.421, 2.374, 22.07], [9.209, 9.829, 18.511], [5.672, 5.878, 22.069], [5.343, 4.129, 23.884], [5.158, 4.518, 18.387], [4.196, 5.875, 23.454], [8.203, 2.374, 21.883], [4.12, 2.706, 14.434], [1.538, 0.626, 22.352], [3.221, 2.279, 18.219], [4.412, 0.679, 17.256], [1.661, 0.359, 20.217], [5.107, 6.58, 18.639], [0.424, 9.376, 22.071], [8.198, 5.878, 21.883], [4.201, 0.171, 19.307], [9.797, 4.797, 19.67], [3.298, 1.358, 15.592], [1.533, 7.625, 22.348], [3.524, 4.06, 17.278], [2.039, 2.236, 19.754], [6.726, 7.548, 19.97], [2.907, 0.631, 23.827], [9.708, 1.036, 17.521], [0.1, 7.62, 23.882], [8.166, 6.062, 19.754], [5.342, 7.626, 23.885], [0.641, 0.576, 16.413], [6.905, 0.644, 20.326], [8.161, 0.626, 23.845], [1.163, 5.901, 19.269], [4.197, 2.375, 23.456], [5.097, 1.862, 12.985], [2.946, 5.872, 21.865], [5.31, 2.538, 16.658], [1.534, 4.124, 22.349], [2.952, 9.387, 21.867], [7.304, 5.806, 17.927], [5.678, 9.379, 22.075], [8.942, 2.999, 20.023], [4.303, 8.114, 19.586], [2.903, 4.127, 23.823], [9.455, 2.372, 23.466], [0.418, 5.873, 22.066], [6.235, 10.271, 17.68], [8.158, 7.627, 23.84], [6.788, 4.127, 22.365], [0.1, 4.123, 23.884], [7.283, 4.221, 20.188], [2.95, 2.374, 21.866], [3.214, 7.784, 15.065], [2.904, 7.628, 23.817], [9.633, 4.421, 16.089], [5.96, 9.688, 19.569], [3.059, 5.804, 18.319], [9.452, 5.872, 23.465], [0.092, 2.133, 19.109], [8.157, 4.125, 23.839], [8.207, 9.384, 21.884], [6.79, 3.742, 17.438], [0.104, 0.623, 23.887], [1.691, 7.544, 20.231], [6.792, 0.627, 22.369], [9.229, 8.025, 16.838], [5.677, 2.376, 22.076], [6.787, 7.627, 22.366], [7.181, 4.325, 15.621], [0.908, 8.736, 18.114], [1.16, 5.254, 14.918], [8.931, 6.26, 13.778], [1.46, 0.976, 14.494], [3.918, 4.548, 15.375], [3.052, 6.047, 13.985], [7.706, 8.325, 14.459], [1.61, 5.605, 12.3], [3.297, 9.367, 17.32], [0.601, 4.851, 16.272], [8.451, 2.79, 14.544], [0.533, 3.736, 12.812], [2.438, 2.869, 13.568], [7.12, 10.1, 15.424], [10.417, 6.667, 10.402], [0.553, 6.006, 17.301], [10.416, 2.323, 14.25], [8.331, 6.283, 15.784], [9.677, 7.382, 19.223], [9.905, 8.494, 18.126], [5.12, 7.452, 16.903], [8.184, 2.547, 18.274]]}, "structure_after_r2SCAN": {"cell_angstrom": [10.5, 10.5, 29.0], "elements": "O O O Si O Si O Si O O O Si Si O Si O Si O O Si O O O Si Si O O O Si Si O Si O Si O Si O Si O Si O O Si O Si O O O O Si O O O O O O O O O O Si O Si O Si O O O O O Si O Hf Hf O Hf O O O O O O Hf O Hf Hf O Hf O Hf O O O O O Hf Hf Hf O O Hf O Hf O O O O Hf Hf O O O Hf O O O Hf O O Hf O O O Hf O O O O O O Hf O Hf O O O Hf O O Hf O O Hf O O O O Lu O Lu O O O P Lu Lu O Lu O O O Lu O P O O", "tags": "1110100110100011111010010000001110010101011001001011010100111100100011102221121221221211112211121112121211212121221211222122212121112122121212211111111111111111111111", "positions_angstrom": [[2.502, 5.901, 9.814], [6.347, 10.156, 11.733], [4.716, 0.26, 9.72], [3.048, 6.274, 8.343], [5.726, 6.051, 9.951], [3.704, 4.766, 5.878], [3.866, 1.414, 7.389], [5.312, 9.575, 10.657], [9.237, 8.42, 12.008], [5.513, 8.206, 5.264], [7.031, 7.016, 12.006], [8.765, 9.824, 6.196], [5.03, 0.634, 8.205], [2.208, 0.648, 5.44], [2.495, 9.509, 11.426], [4.016, 8.947, 11.422], [5.648, 7.269, 8.898], [5.074, 9.86, 15.262], [8.967, 1.754, 9.522], [8.962, 6.721, 6.387], [4.52, 6.117, 12.4], [8.94, 5.704, 7.667], [10.147, 10.12, 5.352], [1.433, 6.428, 10.86], [7.987, 1.631, 8.183], [7.657, 6.452, 5.417], [0.04, 3.918, 8.824], [5.44, 9.821, 7.314], [5.764, 9.775, 5.707], [8.961, 4.293, 8.464], [1.969, 10.291, 12.672], [4.195, 8.605, 15.853], [0.865, 1.396, 8.771], [3.611, 1.467, 5.788], [2.461, 5.691, 5.275], [8.282, 7.42, 12.945], [8.666, 0.412, 7.386], [6.409, 1.176, 12.295], [1.766, 6.825, 7.522], [0.97, 10.319, 8.964], [6.324, 6.992, 7.461], [8.144, 4.328, 9.894], [5.87, 5.947, 11.588], [6.371, 1.542, 8.256], [6.106, 6.777, 5.855], [7.216, 1.11, 13.706], [8.414, 3.063, 7.534], [5.112, 5.533, 5.452], [2.231, 10.049, 9.926], [1.471, 6.856, 5.913], [6.152, 8.573, 9.707], [10.265, 9.458, 9.732], [4.819, 0.511, 5.112], [8.607, 0.982, 15.842], [8.879, 8.308, 6.792], [6.413, 4.455, 11.886], [3.632, 4.993, 7.499], [3.628, 3.132, 5.466], [1.46, 8.112, 11.333], [0.54, 2.635, 11.075], [10.268, 8.271, 10.805], [7.102, 2.12, 11.192], [1.202, 9.896, 5.858], [1.726, 8.403, 5.379], [7.689, 3.631, 11.309], [1.096, 9.805, 7.463], [4.09, 7.516, 8.542], [7.354, 10.024, 5.379], [8.787, 3.618, 12.488], [1.613, 3.794, 16.794], [10.489, 2.449, 9.618], [10.402, 6.494, 5.646], [4.419, 9.439, 23.156], [9.676, 9.434, 23.168], [5.566, 0.686, 23.59], [2.785, 9.251, 19.102], [1.926, 4.225, 19.902], [0.64, 2.434, 21.772], [9.438, 9.822, 18.334], [5.891, 5.938, 21.771], [5.562, 4.188, 23.586], [5.263, 4.59, 18.176], [4.415, 5.935, 23.156], [8.422, 2.434, 21.586], [4.19, 2.802, 14.071], [1.757, 0.686, 22.054], [3.386, 2.293, 17.961], [4.61, 0.741, 17.002], [1.876, 0.406, 19.922], [5.252, 6.648, 18.319], [0.643, 9.436, 21.773], [8.417, 5.937, 21.585], [4.436, 0.212, 19.035], [9.956, 4.816, 19.385], [3.485, 1.521, 15.35], [1.752, 7.684, 22.05], [3.676, 4.078, 17.03], [2.195, 2.292, 19.469], [6.939, 7.623, 19.726], [3.126, 0.69, 23.529], [9.896, 1.006, 17.318], [0.319, 7.68, 23.584], [8.341, 6.113, 19.481], [5.562, 7.686, 23.587], [0.928, 0.625, 16.328], [7.125, 0.723, 20.022], [8.38, 0.686, 23.547], [1.346, 5.964, 19.001], [4.416, 2.435, 23.158], [4.95, 1.748, 12.614], [3.165, 5.932, 21.567], [5.543, 2.553, 16.542], [1.753, 4.184, 22.051], [3.171, 9.447, 21.569], [7.407, 5.914, 17.68], [5.897, 9.439, 21.777], [9.109, 3.022, 19.709], [4.5, 8.17, 19.29], [3.122, 4.187, 23.525], [9.674, 2.431, 23.168], [0.637, 5.933, 21.768], [6.418, 10.236, 17.393], [8.377, 7.686, 23.542], [7.007, 4.186, 22.068], [0.319, 4.183, 23.586], [7.444, 4.254, 19.846], [3.169, 2.434, 21.568], [3.245, 7.876, 14.823], [3.123, 7.688, 23.519], [9.729, 4.357, 15.967], [6.18, 9.729, 19.308], [3.195, 5.878, 17.999], [9.671, 5.932, 23.167], [0.25, 2.157, 18.871], [8.376, 4.185, 23.542], [8.426, 9.444, 21.586], [6.924, 3.808, 17.312], [0.323, 0.683, 23.589], [1.898, 7.609, 19.952], [7.011, 0.687, 22.071], [9.349, 8.059, 16.621], [5.896, 2.436, 21.778], [7.006, 7.687, 22.068], [7.29, 4.354, 15.471], [1.099, 8.683, 17.805], [1.21, 5.201, 14.745], [9.117, 6.197, 13.566], [1.587, 1.049, 14.365], [4.062, 4.591, 15.147], [3.056, 6.076, 13.856], [7.738, 8.152, 14.309], [1.577, 5.665, 12.221], [3.433, 9.44, 17.065], [0.683, 4.818, 16.115], [8.504, 2.718, 14.497], [0.488, 3.82, 12.747], [2.477, 2.981, 13.34], [7.23, 9.992, 15.255], [10.415, 6.72, 10.284], [0.636, 6.028, 17.065], [10.495, 2.347, 14.168], [8.459, 6.274, 15.592], [9.879, 7.391, 18.989], [10.096, 8.494, 17.88], [5.223, 7.51, 16.577], [8.375, 2.56, 17.945]]}, "run_times": ["melt and quench of 2 cells with the learned potential PET-MAD, 64 runs (166 atoms): 4,031 to 7,036 s each on 4 vCPUs (AMD EPYC).", "r²SCAN relaxation, 126 runs (166 atoms): 109 to 1,159 s each on 16 vCPUs (AMD EPYC, Intel Xeon).", "HSE06 single point, 4 runs (166 atoms): 487 to 1,197 s each on 16 vCPUs (AMD EPYC, Intel Xeon)."]}